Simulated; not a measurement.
{"title": "A matched pair for the selective deposition of As-doped Si: AsH₃, with no inhibitor, on bare Si and on Si₂N₂O", "precursor": "AsH₃ [arsine]", "series": ["Selective deposition: each precursor, with no inhibitor, on two surfaces. The first is bare Si(100), with buckled dimers (p(2×2)), and the second is amorphous Si₂N₂O with 1.7 NH₂, 3.4 OH and 3.4 NH per nm²", "Selective deposition: AsH₃ [arsine], with no inhibitor, on two surfaces. The first is bare Si(100), with buckled dimers (p(2×2)), and the second is each member in turn"], "method": "Plane-wave PAW DFT, on periodic slabs. Learned potentials quenched any glass and proposed the poses and paths, and r²SCAN+rVV10 refined the lowest, so it gives the structures, bond lengths and charges. The other functionals' energies are single points on those structures, with hybrids only where the slab has a gap. A lower pose or path may exist, and only a few sorts of first reaction were searched.", "known_errors": "Such calculations failed our test of whether they predict a measured selectivity. A kinetic rule, which we fixed beforehand, turned their energies into a call of growth on one surface, on the other, or with no selectivity. It was right for 22 of 50 published cases (44%), where always saying “no selectivity” is right for 25. Of the 25 selective cases it got 6 and had 3 backwards, and it called 9 of the other 25 selective. Where all the functionals agreed it was right for 19 of 38. On 24 further cases it got 11, as does that same guess. This tests the slabs, the energies and that rule together, and says nothing of any one energy's accuracy. The simpler comparisons of rates that are given here weren't tested themselves, and neither they nor the methods' agreement should be read as a forecast of whether or where a film grows. Each surface is one small, ideal patch, which is taken to stay as it is. A rate is that of the most reactive site that was found, however scarce, so a face with few such sites can seem as reactive as one with many. Steps, grain boundaries, dirt, later reactions, the precursor's decomposition in the gas and the growth of nuclei are left out, so a ratio of first steps' rates isn't a film's selectivity. This method's transition states missed our check against measurements: r²SCAN+rVV10 put 18 of 19, mostly of small molecules on silicon and metals, lower against the gas than experiments do, and was off by 0.38 eV on average (76% of their mean size, or 3.7 decades in a rate at 250 °C), and rev-vdW-DF2 by 0.30 eV (59%). A second check judged r²SCAN+rVV10's mean errors by pass marks that we fixed beforehand. Its measurements are mostly of small molecules, and its desorptions mostly of weakly bound ones, near 200 K. The 55 free-energy barriers to desorption from metals were 22% off, mostly too high, which passes, but is no better than guessing one value for all (rev-vdW-DF2 was 30% off, mostly too low, and misses). Without Au and Ag r²SCAN+rVV10's error is 32%, which would miss. The 31 on bare oxides and graphite were 18% off, which passes (rev-vdW-DF2 was 29% off, and misses). The 20 prefactors of desorption were 1.5 decades off, mostly too high, which only just passes, but is no better than guessing one value for all. The 16 free-energy barriers to a first reaction on metals were 26% off, mostly too low, which misses (rev-vdW-DF2 was 26% off, mostly too low, and misses). The 14 free-energy barriers to a layer's decomposition on metals were 51% off, mostly too high, which misses, and is no better than guessing one value for all (rev-vdW-DF2 was 50% off, and misses). The worst was four times too high, in a perfect layer that left its fragments no free site, and 3 more layers gave no value. The 10 chances that a precursor reacts at a collision were 4.2 decades off, too high in 8, which misses, and is no better than guessing one value for all (rev-vdW-DF2 was 4.0 decades off, too high in 8, and misses). About half of those references are our estimates from the dose that saturates a face, whereas the calculation is for its best site. The 12 chances that H₂ or CH₄ reacts at a collision with a metal were 1.6 decades off, too high in 12, which passes (rev-vdW-DF2 was 1.0 decades off, too high in 10, and passes). The 43 full layers' densities were 27% off, which misses. On metals the outcome was right for 42 of 43 molecules that react on heating, and 18 of 27 that leave whole, which misses. Another 5 of its slowest cases hadn't ended. No rate was checked for a precursor of Mo, Ru or Hf, on a native oxide, or for any precursor on a layer. The Si₂N₂O slab isn't in its lowest form. The values here count from the slab as it was prepared, unless they say otherwise.", "definitions": "Energies are electronic ones, in eV, with no zero-point term. A binding energy, a top and a reaction energy count from the surface and the molecule apart, and are negative where they lie lower. A reaction's top is its highest saddle, or what stands in for one, and its products may lie higher still. Its barrier is that top above the whole molecule's bound state, as it's given. No barrier was searched between that state and the gas or a path's start, so the desorption barrier is taken as the binding's size. A reaction's values are those of the site where its path was followed, and its product may lie lower at another. A table of the fastest reaction's rates takes each method's own fastest at each temperature. A star marks what is bound to the surface, and ·H a molecule or ligand that has taken up a hydrogen.", "rates": {"about": "Rates are by transition-state theory, from each named method's energies on r²SCAN+rVV10's structures, with a value for each temperature. The spread is the range of the methods' logarithms. rev-vdW-DF2 and optB88-vdW are close kin, so their agreement shows little. Gases are ideal, with their translation, rigid rotation, symmetry number and spin. Calculated vibrations are r²SCAN+rVV10's harmonic ones, of the whole molecule and of the surface's light atoms that it engages. A small imaginary one counts as real, and any under 50 cm⁻¹ is raised to that. Estimated vibrations come from a rule of ours, which turns a gas's rigid motions into soft vibrations and is fitted to calculated ones, so their prefactors are only typical ones. On 919 calculated states, most of them outside that fit, it misses the free energy's thermal part by 12% on average (about 13-fold in a rate at 280 °C), and by far more with bulky ligands, so it's shifted to match a like calculated state where there is one. Every site is taken to cover 0.2 nm², to match the calculated one, to ignore its neighbours and to trap each molecule that strikes it while it's empty. Desorption follows from that by detailed balance. “At once” marks a constant over kT/h, about 10¹³ s⁻¹, where this theory fails and no spread is given. A reaction's rate is how fast an unreacted site is converted for good, if that were its only reaction. A product can fall back until its by-product leaves, or until a further step uses it up, which is assumed to take a second. Only the time that a site spends unreacted is counted, so a rate can exceed that step's. The rate includes the wait for a molecule, so it can't exceed the collisions, and methods that all reach that limit may still differ on the barrier. Tunnelling, other conformers and a weakly bound molecule's free gliding are left out, so the spread isn't the whole error. These are single steps on an ideal face, and not rates of growth.", "celsius": [400, 500, 600]}, "surfaces": {"bare Si": {"is": "bare Si(100), with buckled dimers (p(2×2))", "note": "The p(2×2) buckling stands in for the real face's closely related c(4×2).", "slab's_band_edges_from_the_vacuum_eV": {"r²SCAN+rVV10": {"highest_filled": -5.35, "lowest_empty": -4.9}, "HSE06-D3(BJ)": {"highest_filled": -5.51, "lowest_empty": -4.7}}}, "Si₂N₂O": {"is": "amorphous Si₂N₂O with 1.7 NH₂, 3.4 OH and 3.4 NH per nm²", "note": "This is one patch of 1.2 nm² of one glass, whose sites differ from each other and from other patches'. Its top has tetrahedra that share an edge, which may be unusually reactive.", "slab's_band_edges_from_the_vacuum_eV": {"r²SCAN+rVV10": {"highest_filled": -5.58, "lowest_empty": -1.13}, "HSE06-D3(BJ)": {"highest_filled": -6.24, "lowest_empty": -1.03}}}}, "precursor_on_the_clean_surfaces": {"bare Si": {"cell": "1.18 nm², 72 atoms before the gas, 2×2 k-points and 510 eV", "doubts": ["Scissions were searched for within a row of dimers. One across the trough between two rows is given only if a pose fell that way, and its top might be lower, as one molecule's was by 0.25 eV."], "whole_molecule": {"held_by": "1 bond between its As and the face's Si", "shortest_distances_Å": {"its As to the face's Si": 2.42}, "binding_energy_eV": {"r²SCAN+rVV10": -1.0, "rev-vdW-DF2": -0.85, "optB88-vdW": -0.87, "HSE06-D3(BJ)": -1.19, "spread": "0.34 eV (34%)"}, "vibrations": "calculated", "desorption": {"log10_prefactor_per_second_at_500_C": 15.1, "log10_rate_constant_per_second": {"r²SCAN+rVV10": [8.9, 9.7, 10.3], "rev-vdW-DF2": [10.7, 11.2], "optB88-vdW": [9.8, 10.5, 11.0], "HSE06-D3(BJ)": [7.4, 8.4, 9.2]}}}, "fastest_reaction_by_r²SCAN+rVV10_at_500_C": {"equation": "AsH₃ → AsH₂* + H*", "doubts": ["Some of these results are doubtful; see the notes after them."], "sort": "scission of its As–H bond", "lengths_at_its_top_Å": {"As–H, parting": 1.71, "As–Si, forming": 2.38, "H–Si, forming": 1.98}, "barrier_eV": {"r²SCAN+rVV10": 0.25, "rev-vdW-DF2": 0.25, "optB88-vdW": 0.27, "HSE06-D3(BJ)": 0.31, "spread": "0.06 eV (24%)"}, "top_eV": {"r²SCAN+rVV10": -0.75, "rev-vdW-DF2": -0.6, "optB88-vdW": -0.6, "HSE06-D3(BJ)": -0.88, "spread": "0.28 eV (37%)"}, "reaction_energy_eV": {"r²SCAN+rVV10": -2.4, "rev-vdW-DF2": -1.98, "optB88-vdW": -2.09, "HSE06-D3(BJ)": -2.42, "spread": "0.44 eV (18%)"}, "vibrations": "calculated", "log10_prefactor_per_second_at_500_C": 12.6, "notes_on_the_results": {"doubts": ["By r²SCAN+rVV10 at 500 °C its product mostly falls back, so its rate rests on the assumed further step, and would be higher if that is quicker.", "Its reaction energy is that of a lower form of the product, to which no way was calculated."]}}}, "Si₂N₂O": {"cell": "1.18 nm², 115 atoms before the gas, 1×1 k-points and 540 eV", "whole_molecule": {"held_by": "no bond or hydrogen bond, going by distances", "shortest_distances_Å": {"its As to the face's H": 2.88}, "bader_charge_of_the_bound_molecule_e": 0.02, "binding_energy_eV": {"r²SCAN+rVV10": -0.33, "rev-vdW-DF2": -0.26, "optB88-vdW": -0.35, "HSE06-D3(BJ)": -0.39, "ωB97M-V": -0.35, "spread": "0.13 eV (39%)"}, "vibrations": "calculated", "desorption": {"log10_rate_constant_per_second": {"r²SCAN+rVV10": [13.1, "at once", "at once"], "rev-vdW-DF2": ["at once", "at once", "at once"], "optB88-vdW": [12.9, 13.1, 13.2], "HSE06-D3(BJ)": [12.6, 12.8, 13.0], "ωB97M-V": [12.9, 13.1, 13.2]}}}, "fastest_reaction_by_r²SCAN+rVV10_at_500_C": {"equation": "AsH₃ → AsH₂* + H*, with the H going to the face's N or O, opening one of the face's Si–N bonds", "doubts": ["Some of these results are doubtful; see the notes after them."], "sort": "loss of a proton from its As–H to the face's N or O", "lengths_at_its_top_Å": {"As–H, parting": 2.8, "N–Si, parting": 1.92, "H–N, forming": 1.03, "As–Si, forming": 3.09}, "bader_charge_of_the_gas's_atoms_at_its_end_e": 0.12, "barrier_eV": {"r²SCAN+rVV10": 1.76, "rev-vdW-DF2": 1.68, "optB88-vdW": 1.75, "HSE06-D3(BJ)": 1.73, "ωB97M-V": 1.88, "spread": "0.20 eV (11%)"}, "top_eV": {"r²SCAN+rVV10": 1.43, "rev-vdW-DF2": 1.42, "optB88-vdW": 1.4, "HSE06-D3(BJ)": 1.35, "ωB97M-V": 1.53, "spread": "0.18 eV (13%)"}, "reaction_energy_eV": {"r²SCAN+rVV10": -0.14, "rev-vdW-DF2": -0.12, "optB88-vdW": -0.2, "HSE06-D3(BJ)": -0.26, "ωB97M-V": -0.13, "spread": "0.14 eV (100%)"}, "vibrations": "calculated", "log10_prefactor_per_second_at_500_C": 11.4, "notes_on_the_results": {"doubts": ["By r²SCAN+rVV10 at 500 °C its product mostly falls back, so its rate rests on the assumed further step, and would be higher if that is quicker.", "Its reaction energy is that of a lower form of the product, to which no way was calculated."]}}, "other_reactions": [{"equation": "N–H* + AsH₃ → N–AsH₂* + H₂", "r²SCAN+rVV10": {"top_eV": 1.91, "reaction_energy_with_the_by_product_in_the_gas_eV": 0.44}}, {"equation": "O–H* + AsH₃ → O–AsH₂* + H₂", "r²SCAN+rVV10": {"top_eV": 2.13, "reaction_energy_with_the_by_product_in_the_gas_eV": 0.4, "the_same_with_the_product_settled_to_a_lower_form_which_the_rates_do_not_use_eV": 0.29}}]}}, "comparison": {"about": "These are calculated steps on ideal slabs, and no forecast of whether or where a film grows, even where the methods agree. A rule that we built on such steps called 22 of 50 published cases of selective deposition rightly (44%), where always saying “no selectivity” gets 25. What follows comes from the same states as the rates above. The precursor's uptake is how often an empty site gains it for at least a second. Where the bound molecule stays that long, every collision is assumed to count, less any that a calculated saddle before that state turns back. Otherwise it's the collisions times the chance of its likeliest reaction that leaves its central atom there. It has a range where a product can fall back or carry that atom off, or where the whole molecule, if it ignored its neighbours, would fill most sites but leaves within a second, as the further step that uses that state up takes a second or no time. Where r²SCAN+rVV10 has a by-product leave within that second, its calculated exit is the further step, and gives no range.", "log10_of_the_precursor's_uptake_on_bare Si_over_that_on_Si₂N₂O": {"r²SCAN+rVV10": [16.2, "12.8 to 15.2", "10.0 to 14.9"], "rev-vdW-DF2": ["13.4 to 16.4", "10.0 to 15.5", "7.5 to 13.9"], "optB88-vdW": [14.8, "10.7 to 15.1", "8.0 to 13.6"], "HSE06-D3(BJ)": [15.4, "12.4 to 14.6", "9.6 to 14.5"], "spread": [2.8, 2.8, 2.5]}, "at_500_C": "By r²SCAN+rVV10, on bare Si the precursor is taken up by reacting (AsH₃ → AsH₂* + H*), at about 10^3 s⁻¹. On Si₂N₂O the precursor is taken up by reacting (AsH₃ → AsH₂* + H*, with the H going to the face's N or O, opening one of the face's Si–N bonds), at under 10^-10 s⁻¹, or at about 10^-9 s⁻¹ if that product, which can fall back, is used up at once. Its calculated uptake is at least tenfold faster on bare Si by all 4 methods."}, "run_times": {"about": "Measured hours of all the calculations that this pair draws on, most of which other records share. A card is a GPU.", "programs": ["dft", "PET-MAD-S 1.6.0", "simple-dftd3 1.7"], "r²SCAN+rVV10": {"core_hours": 64.09}, "rev-vdW-DF2": {"core_hours": 7.32}, "optB88-vdW": {"core_hours": 7.32}, "HSE06-D3(BJ)": {"core_hours": 26.34}, "ωB97M-V": {"core_hours": 87.28}, "searches, and other runs": {"core_hours": 111.54, "card_hours": 0.13}}}